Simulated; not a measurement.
{"formula": "MnPO4", "space_group": "C2/c", "property": "effective masses", "method": {"name": "r²SCAN+U without spin–orbit coupling or phonons, as the bare bands' conductivity masses, averaged over each edge's carriers at 300 K", "program": "The DFT code and BoltzTraP2 26.3.1"}, "notes": ["A carrier's mass is the harmonic mean over directions.", "The distance to the next band is the least at one k-point, among the states within 0.1 eV of the edge.", "The moments are held in their order, which a real crystal may have lost at 300 K. Another order, even of nearly the same energy, can halve or double a heavy mass.", "These masses can depend strongly on the U, and with the same U two codes differed by a quarter in one of our tests. Real carriers in such a crystal may hop as small polarons, which are left out.", "Coordinates of k are in the reciprocal axes of the conventional cell.", "The remaining notes are on the crystal's structure and ground state.", "In our tests on oxides, the gap in r²SCAN with a U missed measured ones by 0.5 eV on average, and was about as often too wide as too narrow.", "r²SCAN+U can choose the wrong magnetic order, or give one to a crystal that really has none."], "caution": "Some of these results are doubtful; see the notes after them.", "structure": {"cell": {"a": 9.364, "b": 7.573, "c": 9.999, "beta": 113.73}, "sites": [["Mn", "8f", 0.2249, 0.0601, 0.4269], ["P", "8f", 0.0772, 0.2238, 0.0769], ["O", "8f", 0.1076, 0.2374, 0.4774], ["O", "8f", 0.1107, 0.1324, 0.9564], ["O", "8f", 0.1276, 0.4174, 0.0949], ["O", "8f", 0.1429, 0.1246, 0.2184]], "relaxed_in": "r²SCAN+U (U = 1.7 eV on Mn)", "starting_structure": "a calculated one from the Alexandria database"}, "values": {"electron_mass_mₑ": 2.6, "electron_masses_by_direction_mₑ": {"at 6° from a": 1.6, "along b": 2.3, "at 6° from the normal to the ab plane": 10}, "electron_density_of_states_mass_mₑ": 3.0, "effective_density_of_conduction_states_at_300_K_per_cm3": 1.3e+20, "conduction_bottom_at": "Γ", "distance_to_the_next_conduction_band_of_its_spin_eV": 0.0, "hole_mass_mₑ": 15, "hole_masses_by_direction_mₑ": {"at 18° from the normal to the ab plane": 10, "along b": 17, "at 18° from a": 26}, "hole_density_of_states_mass_mₑ": 17, "effective_density_of_valence_states_at_300_K_per_cm3": 1.8e+21, "valence_top_at": "zone-boundary point k = (0.5, 0.5, −0.5)", "distance_to_the_next_valence_band_of_its_spin_eV": 0.0}, "ground_state": {"method": "r²SCAN+U", "program": "dft", "energy_above_hull_meV_per_atom": 64, "magnetic_order": "antiferromagnetic"}, "notes_on_the_results": {"notes": ["HSE06 puts the valence top at Γ, so the holes' masses may differ from these.", "The gap of these bands, 1.81 eV, is well under HSE06's, 3.31, but HSE06 can overstate the gaps of such compounds, so either may be the nearer.", "The remaining notes are on the crystal's structure and ground state.", "The crystal lies 64 meV per atom above another structure of this formula, one built by analogy with a form of MnAsO₄, in space group P2_1/c.", "In rougher runs, whose k-points may differ, another magnetic order lies only 1.7 meV per Mn above the one that is given, and has a gap in r²SCAN+U that is about 0.4 eV narrower."], "on_the_method": {"known_error": "We have no test on magnets or on bands as narrow as its holes', whose masses depend strongly on the functional and the U, and whose real carriers often hop as small polarons."}}, "run_times": {"this_property": ["r²SCAN+U single point with band energies, 5 runs (24 atoms, 128 k-points, spin-polarised): from 41 s (bands at 261 k-points) to 3.7 min (bands at 320 k-points) on 16 vCPUs, summing to 8.4 min.", "BoltzTraP2, band interpolation and Boltzmann transport (24 atoms, 16 bands, 569 irreducible k-points): 8 s on 4 vCPUs (AMD EPYC).", "Together these used 2.3 vCPU-hours."]}}